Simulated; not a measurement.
{"formula": "Ca7NbSi4O17F", "space_group": "Pc", "property": "infrared spectrum", "method": {"name": "r²SCAN, from the harmonic vibrations at Γ and the Born charges", "program": "dft", "known_error": "In our tests of r²SCAN on 200 measured infrared and Raman lines of 41 crystals, half of the frequencies were within 1.6% and nine in ten within 7%, soft ones worst, but no intensity was compared with a measurement."}, "notes": ["By symmetry, the optical modes are 88A′ + 89A″, seen in both Raman and infrared spectra.", "Only a few kinds of bond are examined in naming a mode's motion, so it may also stretch others.", "The lines are at their harmonic, transverse frequencies. Stability away from Γ wasn't calculated. Intensities are areas, averaged over directions and for a mole of the formula as it's written. A relative one has the largest as 100. Brackets give the direction of the field that is absorbed. Only the main shares of the kinetic energy are given.", "The remaining notes are on the crystal's structure and ground state.", "In a wide-gap oxide of Ti, V, Nb, Ta, Mo or W, the gap in r²SCAN is typically 0 to 15% below the measured edge of absorption, by our tests."], "structure": {"cell": {"a": 7.382, "b": 10.436, "c": 10.824, "beta": 109.7}, "sites": [["Ca", "2a", 0, 0.1197, 0], ["Ca", "2a", 0.1358, 0.3345, 0.7345], ["Ca", "2a", 0.2054, 0.1479, 0.3773], ["Ca", "2a", 0.3299, 0.3643, 0.152], ["Ca", "2a", 0.5132, 0.1294, 0.9783], ["Ca", "2a", 0.647, 0.3466, 0.7478], ["Ca", "2a", 0.7135, 0.1677, 0.3908], ["Nb", "2a", 0.8258, 0.3603, 0.1271], ["Si", "2a", 0.0321, 0.4321, 0.4495], ["Si", "2a", 0.3347, 0.0535, 0.6924], ["Si", "2a", 0.4492, 0.4458, 0.4323], ["Si", "2a", 0.8959, 0.0581, 0.7018], ["O", "2a", 0.0158, 0.2805, 0.4687], ["O", "2a", 0.0565, 0.2629, 0.1862], ["O", "2a", 0.1131, 0.0306, 0.6942], ["O", "2a", 0.2602, 0.4733, 0.4776], ["O", "2a", 0.3155, 0.002, 0.5481], ["O", "2a", 0.3912, 0.2021, 0.727], ["O", "2a", 0.4181, 0.4694, 0.8011], ["O", "2a", 0.4561, 0.0348, 0.3138], ["O", "2a", 0.4541, 0.2974, 0.3941], ["O", "2a", 0.6244, 0.4877, 0.5627], ["O", "2a", 0.6418, 0.271, 0.1788], ["O", "2a", 0.7518, 0.2797, 0.9635], ["O", "2a", 0.7622, 0.0058, 0.5608], ["O", "2a", 0.8745, 0.2091, 0.7253], ["O", "2a", 0.9067, 0.4871, 0.3052], ["O", "2a", 0.9031, 0.0236, 0.3302], ["O", "2a", 1.0053, 0.4953, 0.0756], ["F", "2a", 0.233, 0.2528, 0.9564]], "relaxed_in": "r²SCAN", "starting_structure": "a measured one from the Crystallography Open Database"}, "values": {"infrared_active_lines": 177, "strongest_line_cm-1": 961, "its_intensity_km_per_mol": 1190, "total_intensity_km_per_mol": 21364, "highest_polar_longitudinal_frequency_cm-1": 1075, "lines": [{"frequency_cm-1": 67, "symmetry": "A′ (⊥ b)", "relative_intensity": 12, "raman_active": true, "kinetic_energy": "O 62%, Ca 22%"}, {"frequency_cm-1": 69, "symmetry": "A″ (∥ b)", "relative_intensity": 0, "raman_active": true, "kinetic_energy": "O 49%, Ca 35%"}, {"frequency_cm-1": 79, "symmetry": "A′ (⊥ b)", "relative_intensity": 4, "raman_active": true, "kinetic_energy": "Ca 62%, O 31%"}, {"frequency_cm-1": 83, "symmetry": "A″ (∥ b)", "relative_intensity": 3, "raman_active": true, "kinetic_energy": "O 50%, Ca 42%"}, {"frequency_cm-1": 96, "symmetry": "A″ (∥ b)", "relative_intensity": 0, "raman_active": true, "kinetic_energy": "Ca 54%, O 34%"}, {"frequency_cm-1": 97, "symmetry": "A′ (⊥ b)", "relative_intensity": 2, "raman_active": true, "kinetic_energy": "O 47%, Ca 33%"}, {"frequency_cm-1": 102, "symmetry": "A′ (⊥ b)", "relative_intensity": 2, "raman_active": true, "kinetic_energy": "O 53%, Ca 36%"}, {"frequency_cm-1": 109, "symmetry": "A″ (∥ b)", "relative_intensity": 0, "raman_active": true, "kinetic_energy": "O 37%, Ca 26%, Nb 24%"}, {"frequency_cm-1": 110, "symmetry": "A′ (⊥ b)", "relative_intensity": 0, "raman_active": true, "kinetic_energy": "Ca 43%, O 34%, Si 19%"}, {"frequency_cm-1": 112, "symmetry": "A″ (∥ b)", "relative_intensity": 0, "raman_active": true, "kinetic_energy": "Ca 48%, O 43%"}, {"frequency_cm-1": 117, "symmetry": "A′ (⊥ b)", "relative_intensity": 0, "raman_active": true, "kinetic_energy": "O 50%, Ca 30%"}, {"frequency_cm-1": 123, "symmetry": "A′ (⊥ b)", "relative_intensity": 2, "raman_active": true, "kinetic_energy": "O 55%, Ca 23%"}, {"frequency_cm-1": 124, "symmetry": "A″ (∥ b)", "relative_intensity": 0, "raman_active": true, "kinetic_energy": "Ca 39%, O 33%, Nb 24%"}, {"frequency_cm-1": 128, "symmetry": "A″ (∥ b)", "relative_intensity": 0, "raman_active": true, "kinetic_energy": "Ca 45%, O 43%"}, {"frequency_cm-1": 133, "symmetry": "A″ (∥ b)", "relative_intensity": 0, "raman_active": true, "kinetic_energy": "O 39%, Ca 39%, Nb 16%"}, {"frequency_cm-1": 133, "symmetry": "A′ (⊥ b)", "relative_intensity": 5, "raman_active": true, "kinetic_energy": "O 38%, Ca 35%, Nb 17%"}, {"frequency_cm-1": 135, "symmetry": "A″ (∥ b)", "relative_intensity": 0, "raman_active": true, "kinetic_energy": "Ca 50%, O 43%"}, {"frequency_cm-1": 136, "symmetry": "A′ (⊥ b)", "relative_intensity": 2, "raman_active": true, "kinetic_energy": "Ca 46%, O 34%"}, {"frequency_cm-1": 142, "symmetry": "A″ (∥ b)", "relative_intensity": 0, "raman_active": true, "kinetic_energy": "O 40%, Ca 35%"}, {"frequency_cm-1": 143, "symmetry": "A′ (⊥ b)", "relative_intensity": 2, "raman_active": true, "kinetic_energy": "O 45%, Ca 40%"}, {"frequency_cm-1": 143, "symmetry": "A″ (∥ b)", "relative_intensity": 0, "raman_active": true, "kinetic_energy": "O 43%, Ca 41%"}, {"frequency_cm-1": 151, "symmetry": "A′ (⊥ b)", "relative_intensity": 0, "raman_active": true, "kinetic_energy": "Ca 64%, O 29%"}, {"frequency_cm-1": 152, "symmetry": "A′ (⊥ b)", "relative_intensity": 0, "raman_active": true, "kinetic_energy": "Ca 47%, O 30%"}, {"frequency_cm-1": 153, "symmetry": "A″ (∥ b)", "relative_intensity": 2, "raman_active": true, "kinetic_energy": "O 47%, Ca 35%"}, {"frequency_cm-1": 159, "symmetry": "A′ (⊥ b)", "relative_intensity": 3, "raman_active": true, "kinetic_energy": "O 49%, Ca 28%"}, {"frequency_cm-1": 164, "symmetry": "A′ (⊥ b)", "relative_intensity": 0, "raman_active": true, "kinetic_energy": "Ca 48%, O 36%"}, {"frequency_cm-1": 164, "symmetry": "A″ (∥ b)", "relative_intensity": 0, "raman_active": true, "kinetic_energy": "O 52%, Ca 36%"}, {"frequency_cm-1": 166, "symmetry": "A′ (⊥ b)", "relative_intensity": 5, "raman_active": true, "kinetic_energy": "Ca 63%, O 26%"}, {"frequency_cm-1": 168, "symmetry": "A″ (∥ b)", "relative_intensity": 0, "raman_active": true, "kinetic_energy": "Ca 62%, O 30%"}, {"frequency_cm-1": 169, "symmetry": "A″ (∥ b)", "relative_intensity": 4, "raman_active": true, "kinetic_energy": "Ca 52%, O 36%"}, {"frequency_cm-1": 170, "symmetry": "A′ (⊥ b)", "relative_intensity": 0, "raman_active": true, "kinetic_energy": "Ca 47%, O 38%"}, {"frequency_cm-1": 174, "symmetry": "A′ (⊥ b)", "relative_intensity": 6, "raman_active": true, "kinetic_energy": "Ca 60%, O 27%"}, {"frequency_cm-1": 176, "symmetry": "A″ (∥ b)", "relative_intensity": 0, "raman_active": true, "kinetic_energy": "Ca 55%, O 29%"}, {"frequency_cm-1": 178, "symmetry": "A″ (∥ b)", "relative_intensity": 1, "raman_active": true, "kinetic_energy": "Ca 55%, O 34%"}, {"frequency_cm-1": 180, "symmetry": "A′ (⊥ b)", "relative_intensity": 3, "raman_active": true, "kinetic_energy": "O 51%, Ca 37%"}, {"frequency_cm-1": 182, "symmetry": "A″ (∥ b)", "relative_intensity": 0, "raman_active": true, "kinetic_energy": "Ca 49%, O 33%"}, {"frequency_cm-1": 185, "symmetry": "A″ (∥ b)", "relative_intensity": 0, "raman_active": true, "kinetic_energy": "O 47%, Ca 37%"}, {"frequency_cm-1": 186, "symmetry": "A′ (⊥ b)", "relative_intensity": 1, "raman_active": true, "kinetic_energy": "Ca 68%, O 26%"}, {"frequency_cm-1": 186, "symmetry": "A′ (⊥ b)", "relative_intensity": 8, "raman_active": true, "kinetic_energy": "Ca 55%, O 37%"}, {"frequency_cm-1": 189, "symmetry": "A″ (∥ b)", "relative_intensity": 2, "raman_active": true, "kinetic_energy": "O 50%, Ca 40%"}, {"frequency_cm-1": 192, "symmetry": "A′ (⊥ b)", "relative_intensity": 9, "raman_active": true, "kinetic_energy": "Ca 47%, O 42%"}, {"frequency_cm-1": 192, "symmetry": "A″ (∥ b)", "relative_intensity": 0, "raman_active": true, "kinetic_energy": "Ca 59%, O 24%"}, {"frequency_cm-1": 201, "symmetry": "A″ (∥ b)", "relative_intensity": 0, "raman_active": true, "kinetic_energy": "Ca 43%, O 41%"}, {"frequency_cm-1": 201, "symmetry": "A′ (⊥ b)", "relative_intensity": 8, "raman_active": true, "kinetic_energy": "Ca 59%, O 27%"}, {"frequency_cm-1": 202, "symmetry": "A′ (⊥ b)", "relative_intensity": 36, "raman_active": true, "kinetic_energy": "Ca 54%, O 38%"}, {"frequency_cm-1": 205, "symmetry": "A″ (∥ b)", "relative_intensity": 2, "raman_active": true, "kinetic_energy": "Ca 55%, O 30%"}, {"frequency_cm-1": 209, "symmetry": "A″ (∥ b)", "relative_intensity": 0, "raman_active": true, "kinetic_energy": "Ca 48%, O 41%"}, {"frequency_cm-1": 213, "symmetry": "A′ (⊥ b)", "relative_intensity": 4, "raman_active": true, "kinetic_energy": "O 49%, Ca 33%"}, {"frequency_cm-1": 216, "symmetry": "A″ (∥ b)", "relative_intensity": 8, "raman_active": true, "kinetic_energy": "Ca 46%, O 35%"}, {"frequency_cm-1": 219, "symmetry": "A″ (∥ b)", "relative_intensity": 2, "raman_active": true, "kinetic_energy": "Ca 54%, O 37%"}, {"frequency_cm-1": 222, "symmetry": "A′ (⊥ b)", "relative_intensity": 33, "raman_active": true, "kinetic_energy": "O 45%, Ca 40%"}, {"frequency_cm-1": 224, "symmetry": "A′ (⊥ b)", "relative_intensity": 12, "raman_active": true, "kinetic_energy": "Ca 53%, O 35%"}, {"frequency_cm-1": 224, "symmetry": "A″ (∥ b)", "relative_intensity": 31, "raman_active": true, "kinetic_energy": "O 50%, Ca 25%"}, {"frequency_cm-1": 225, "symmetry": "A″ (∥ b)", "relative_intensity": 5, "raman_active": true, "kinetic_energy": "Ca 51%, O 36%"}, {"frequency_cm-1": 230, "symmetry": "A″ (∥ b)", "relative_intensity": 0, "raman_active": true, "kinetic_energy": "Ca 45%, O 32%"}, {"frequency_cm-1": 230, "symmetry": "A′ (⊥ b)", "relative_intensity": 16, "raman_active": true, "kinetic_energy": "Ca 45%, O 41%"}, {"frequency_cm-1": 236, "symmetry": "A′ (⊥ b)", "relative_intensity": 7, "raman_active": true, "kinetic_energy": "O 44%, Ca 34%"}, {"frequency_cm-1": 239, "symmetry": "A′ (⊥ b)", "relative_intensity": 14, "raman_active": true, "kinetic_energy": "O 41%, Ca 37%"}, {"frequency_cm-1": 239, "symmetry": "A″ (∥ b)", "relative_intensity": 3, "raman_active": true, "kinetic_energy": "Ca 38%, O 33%, F 22%"}, {"frequency_cm-1": 245, "symmetry": "A′ (⊥ b)", "relative_intensity": 2, "raman_active": true, "kinetic_energy": "Ca 36%, F 28%, O 28%"}, {"frequency_cm-1": 247, "symmetry": "A″ (∥ b)", "relative_intensity": 5, "raman_active": true, "kinetic_energy": "Ca 39%, O 33%, F 19%"}, {"frequency_cm-1": 248, "symmetry": "A′ (⊥ b)", "relative_intensity": 15, "raman_active": true, "kinetic_energy": "O 42%, Ca 33%"}, {"frequency_cm-1": 252, "symmetry": "A′ (⊥ b)", "relative_intensity": 2, "raman_active": true, "kinetic_energy": "Ca 51%, O 34%"}, {"frequency_cm-1": 253, "symmetry": "A″ (∥ b)", "relative_intensity": 4, "raman_active": true, "kinetic_energy": "Ca 49%, O 26%, F 15%"}, {"frequency_cm-1": 255, "symmetry": "A′ (⊥ b)", "relative_intensity": 8, "raman_active": true, "kinetic_energy": "Ca 40%, O 35%, F 19%"}, {"frequency_cm-1": 256, "symmetry": "A″ (∥ b)", "relative_intensity": 7, "raman_active": true, "kinetic_energy": "F 34%, Ca 34%, O 29%"}, {"frequency_cm-1": 260, "symmetry": "A′ (⊥ b)", "relative_intensity": 30, "raman_active": true, "kinetic_energy": "O 54%, Ca 28%"}, {"frequency_cm-1": 264, "symmetry": "A′ (⊥ b)", "relative_intensity": 9, "raman_active": true, "kinetic_energy": "O 55%, Ca 29%"}, {"frequency_cm-1": 264, "symmetry": "A″ (∥ b)", "relative_intensity": 5, "raman_active": true, "kinetic_energy": "O 41%, Ca 39%"}, {"frequency_cm-1": 269, "symmetry": "A″ (∥ b)", "relative_intensity": 3, "raman_active": true, "kinetic_energy": "Ca 48%, O 40%"}, {"frequency_cm-1": 270, "symmetry": "A″ (∥ b)", "relative_intensity": 7, "raman_active": true, "kinetic_energy": "O 53%, Ca 24%, F 18%"}, {"frequency_cm-1": 271, "symmetry": "A′ (⊥ b)", "relative_intensity": 5, "raman_active": true, "kinetic_energy": "O 48%, Ca 27%, F 19%"}, {"frequency_cm-1": 273, "symmetry": "A′ (⊥ b)", "relative_intensity": 3, "raman_active": true, "kinetic_energy": "O 42%, Ca 27%, F 16%"}, {"frequency_cm-1": 275, "symmetry": "A″ (∥ b)", "relative_intensity": 12, "raman_active": true, "kinetic_energy": "Ca 48%, O 45%"}, {"frequency_cm-1": 275, "symmetry": "A′ (⊥ b)", "relative_intensity": 0, "raman_active": true, "kinetic_energy": "O 52%, Ca 37%"}, {"frequency_cm-1": 278, "symmetry": "A″ (∥ b)", "relative_intensity": 25, "raman_active": true, "kinetic_energy": "O 45%, Ca 28%, F 19%"}, {"frequency_cm-1": 283, "symmetry": "A′ (⊥ b)", "relative_intensity": 2, "raman_active": true, "kinetic_energy": "F 34%, Ca 32%, O 29%"}, {"frequency_cm-1": 287, "symmetry": "A″ (∥ b)", "relative_intensity": 2, "raman_active": true, "kinetic_energy": "O 45%, Ca 33%"}, {"frequency_cm-1": 288, "symmetry": "A′ (⊥ b)", "relative_intensity": 20, "raman_active": true, "kinetic_energy": "O 50%, Ca 47%"}, {"frequency_cm-1": 291, "symmetry": "A″ (∥ b)", "relative_intensity": 0, "raman_active": true, "kinetic_energy": "Ca 45%, O 44%"}, {"frequency_cm-1": 295, "symmetry": "A′ (⊥ b)", "relative_intensity": 1, "raman_active": true, "kinetic_energy": "O 48%, Ca 26%, F 19%"}, {"frequency_cm-1": 295, "symmetry": "A″ (∥ b)", "relative_intensity": 8, "raman_active": true, "kinetic_energy": "O 55%, Ca 35%"}, {"frequency_cm-1": 298, "symmetry": "A″ (∥ b)", "relative_intensity": 2, "raman_active": true, "kinetic_energy": "O 42%, Ca 39%"}, {"frequency_cm-1": 300, "symmetry": "A″ (∥ b)", "relative_intensity": 5, "raman_active": true, "kinetic_energy": "O 52%, Ca 29%"}, {"frequency_cm-1": 302, "symmetry": "A′ (⊥ b)", "relative_intensity": 6, "raman_active": true, "kinetic_energy": "Ca 47%, O 40%"}, {"frequency_cm-1": 309, "symmetry": "A″ (∥ b)", "relative_intensity": 16, "raman_active": true, "kinetic_energy": "O 60%, Ca 30%"}, {"frequency_cm-1": 311, "symmetry": "A′ (⊥ b)", "relative_intensity": 25, "raman_active": true, "kinetic_energy": "O 61%, Ca 32%"}, {"frequency_cm-1": 318, "symmetry": "A′ (⊥ b)", "relative_intensity": 4, "raman_active": true, "kinetic_energy": "O 64%, Ca 27%"}, {"frequency_cm-1": 318, "symmetry": "A″ (∥ b)", "relative_intensity": 0, "raman_active": true, "kinetic_energy": "O 67%"}, {"frequency_cm-1": 318, "symmetry": "A′ (⊥ b)", "relative_intensity": 10, "raman_active": true, "kinetic_energy": "O 57%, Ca 38%"}, {"frequency_cm-1": 320, "symmetry": "A″ (∥ b)", "relative_intensity": 4, "raman_active": true, "kinetic_energy": "O 64%, Ca 22%"}, {"frequency_cm-1": 325, "symmetry": "A″ (∥ b)", "relative_intensity": 0, "raman_active": true, "kinetic_energy": "O 50%, Ca 34%"}, {"frequency_cm-1": 330, "symmetry": "A′ (⊥ b)", "relative_intensity": 12, "raman_active": true, "kinetic_energy": "O 53%, Ca 39%"}, {"frequency_cm-1": 337, "symmetry": "A″ (∥ b)", "relative_intensity": 0, "raman_active": true, "kinetic_energy": "O 75%, Ca 15%", "motion": "bends Si₂O₇ groups"}, {"frequency_cm-1": 339, "symmetry": "A′ (⊥ b)", "relative_intensity": 7, "raman_active": true, "kinetic_energy": "O 73%, Ca 18%", "motion": "bends Si₂O₇ groups"}, {"frequency_cm-1": 341, "symmetry": "A″ (∥ b)", "relative_intensity": 3, "raman_active": true, "kinetic_energy": "O 80%", "motion": "bends Si₂O₇ groups"}, {"frequency_cm-1": 343, "symmetry": "A′ (⊥ b)", "relative_intensity": 0, "raman_active": true, "kinetic_energy": "O 87%", "motion": "bends Si₂O₇ groups"}, {"frequency_cm-1": 355, "symmetry": "A′ (⊥ b)", "relative_intensity": 7, "raman_active": true, "kinetic_energy": "O 63%, Ca 27%", "motion": "bends Si₂O₇ groups"}, {"frequency_cm-1": 356, "symmetry": "A″ (∥ b)", "relative_intensity": 0, "raman_active": true, "kinetic_energy": "O 75%", "motion": "bends Si₂O₇ groups"}, {"frequency_cm-1": 363, "symmetry": "A″ (∥ b)", "relative_intensity": 1, "raman_active": true, "kinetic_energy": "O 75%"}, {"frequency_cm-1": 368, "symmetry": "A′ (⊥ b)", "relative_intensity": 4, "raman_active": true, "kinetic_energy": "O 78%", "motion": "bends Si₂O₇ groups"}, {"frequency_cm-1": 374, "symmetry": "A′ (⊥ b)", "relative_intensity": 2, "raman_active": true, "kinetic_energy": "O 80%", "motion": "bends Si₂O₇ groups"}, {"frequency_cm-1": 375, "symmetry": "A″ (∥ b)", "relative_intensity": 0, "raman_active": true, "kinetic_energy": "O 79%", "motion": "bends Si₂O₇ groups"}, {"frequency_cm-1": 381, "symmetry": "A″ (∥ b)", "relative_intensity": 2, "raman_active": true, "kinetic_energy": "O 76%, Si 18%", "motion": "bends Si₂O₇ groups"}, {"frequency_cm-1": 383, "symmetry": "A′ (⊥ b)", "relative_intensity": 2, "raman_active": true, "kinetic_energy": "O 76%", "motion": "bends Si₂O₇ groups"}, {"frequency_cm-1": 394, "symmetry": "A′ (⊥ b)", "relative_intensity": 6, "raman_active": true, "kinetic_energy": "O 84%", "motion": "bends Si₂O₇ groups"}, {"frequency_cm-1": 395, "symmetry": "A″ (∥ b)", "relative_intensity": 49, "raman_active": true, "kinetic_energy": "O 79%"}, {"frequency_cm-1": 398, "symmetry": "A″ (∥ b)", "relative_intensity": 0, "raman_active": true, "kinetic_energy": "O 93%", "motion": "bends Si₂O₇ groups"}, {"frequency_cm-1": 401, "symmetry": "A″ (∥ b)", "relative_intensity": 1, "raman_active": true, "kinetic_energy": "O 86%", "motion": "bends Si₂O₇ groups"}, {"frequency_cm-1": 408, "symmetry": "A′ (⊥ b)", "relative_intensity": 19, "raman_active": true, "kinetic_energy": "O 86%"}, {"frequency_cm-1": 411, "symmetry": "A′ (⊥ b)", "relative_intensity": 0, "raman_active": true, "kinetic_energy": "O 88%", "motion": "bends Si₂O₇ groups"}, {"frequency_cm-1": 412, "symmetry": "A″ (∥ b)", "relative_intensity": 3, "raman_active": true, "kinetic_energy": "O 86%", "motion": "bends Si₂O₇ groups"}, {"frequency_cm-1": 414, "symmetry": "A′ (⊥ b)", "relative_intensity": 14, "raman_active": true, "kinetic_energy": "O 82%", "motion": "bends Si₂O₇ groups"}, {"frequency_cm-1": 426, "symmetry": "A″ (∥ b)", "relative_intensity": 0, "raman_active": true, "kinetic_energy": "O 82%"}, {"frequency_cm-1": 433, "symmetry": "A′ (⊥ b)", "relative_intensity": 4, "raman_active": true, "kinetic_energy": "O 91%", "motion": "bends Si₂O₇ groups"}, {"frequency_cm-1": 442, "symmetry": "A″ (∥ b)", "relative_intensity": 0, "raman_active": true, "kinetic_energy": "O 90%", "motion": "bends Si₂O₇ groups"}, {"frequency_cm-1": 442, "symmetry": "A′ (⊥ b)", "relative_intensity": 14, "raman_active": true, "kinetic_energy": "O 81%, Si 15%", "motion": "bends Si₂O₇ groups"}, {"frequency_cm-1": 454, "symmetry": "A′ (⊥ b)", "relative_intensity": 0, "raman_active": true, "kinetic_energy": "O 80%"}, {"frequency_cm-1": 456, "symmetry": "A″ (∥ b)", "relative_intensity": 0, "raman_active": true, "kinetic_energy": "O 80%", "motion": "bends Si₂O₇ groups"}, {"frequency_cm-1": 460, "symmetry": "A″ (∥ b)", "relative_intensity": 0, "raman_active": true, "kinetic_energy": "O 71%, Si 26%", "motion": "bends Si₂O₇ groups"}, {"frequency_cm-1": 465, "symmetry": "A′ (⊥ b)", "relative_intensity": 43, "raman_active": true, "kinetic_energy": "O 76%, Si 20%", "motion": "bends Si₂O₇ groups"}, {"frequency_cm-1": 469, "symmetry": "A′ (⊥ b)", "relative_intensity": 62, "raman_active": true, "kinetic_energy": "O 66%, Si 31%", "motion": "bends Si₂O₇ groups"}, {"frequency_cm-1": 469, "symmetry": "A″ (∥ b)", "relative_intensity": 0, "raman_active": true, "kinetic_energy": "O 70%, Si 28%", "motion": "bends Si₂O₇ groups"}, {"frequency_cm-1": 482, "symmetry": "A″ (∥ b)", "relative_intensity": 0, "raman_active": true, "kinetic_energy": "O 75%, Si 22%", "motion": "bends Si₂O₇ groups"}, {"frequency_cm-1": 484, "symmetry": "A′ (⊥ b)", "relative_intensity": 12, "raman_active": true, "kinetic_energy": "O 73%, Si 25%", "motion": "bends Si₂O₇ groups"}, {"frequency_cm-1": 488, "symmetry": "A″ (∥ b)", "relative_intensity": 0, "raman_active": true, "kinetic_energy": "O 68%, Si 26%", "motion": "bends Si₂O₇ groups"}, {"frequency_cm-1": 491, "symmetry": "A′ (⊥ b)", "relative_intensity": 3, "raman_active": true, "kinetic_energy": "O 74%, Si 20%", "motion": "bends Si₂O₇ groups"}, {"frequency_cm-1": 504, "symmetry": "A′ (⊥ b)", "relative_intensity": 3, "raman_active": true, "kinetic_energy": "O 68%, Si 28%", "motion": "bends Si₂O₇ groups"}, {"frequency_cm-1": 504, "symmetry": "A″ (∥ b)", "relative_intensity": 0, "raman_active": true, "kinetic_energy": "O 67%, Si 28%", "motion": "bends Si₂O₇ groups"}, {"frequency_cm-1": 516, "symmetry": "A″ (∥ b)", "relative_intensity": 0, "raman_active": true, "kinetic_energy": "O 70%, Si 28%", "motion": "bends Si₂O₇ groups"}, {"frequency_cm-1": 518, "symmetry": "A′ (⊥ b)", "relative_intensity": 0, "raman_active": true, "kinetic_energy": "O 72%, Si 25%", "motion": "bends Si₂O₇ groups"}, {"frequency_cm-1": 522, "symmetry": "A′ (⊥ b)", "relative_intensity": 4, "raman_active": true, "kinetic_energy": "O 75%, Si 23%", "motion": "bends Si₂O₇ groups"}, {"frequency_cm-1": 523, "symmetry": "A″ (∥ b)", "relative_intensity": 31, "raman_active": true, "kinetic_energy": "O 78%, Si 19%", "motion": "bends Si₂O₇ groups"}, {"frequency_cm-1": 536, "symmetry": "A′ (⊥ b)", "relative_intensity": 0, "raman_active": true, "kinetic_energy": "O 79%, Si 18%", "motion": "bends Si₂O₇ groups"}, {"frequency_cm-1": 547, "symmetry": "A″ (∥ b)", "relative_intensity": 0, "raman_active": true, "kinetic_energy": "O 80%", "motion": "bends Si₂O₇ groups"}, {"frequency_cm-1": 547, "symmetry": "A′ (⊥ b)", "relative_intensity": 24, "raman_active": true, "kinetic_energy": "O 69%, Si 26%", "motion": "bends Si₂O₇ groups"}, {"frequency_cm-1": 559, "symmetry": "A″ (∥ b)", "relative_intensity": 0, "raman_active": true, "kinetic_energy": "O 79%", "motion": "bends Si₂O₇ groups"}, {"frequency_cm-1": 565, "symmetry": "A′ (⊥ b)", "relative_intensity": 14, "raman_active": true, "kinetic_energy": "O 68%, Si 28%", "motion": "bends Si₂O₇ groups"}, {"frequency_cm-1": 573, "symmetry": "A″ (∥ b)", "relative_intensity": 1, "raman_active": true, "kinetic_energy": "O 72%, Si 23%", "motion": "bends Si₂O₇ groups"}, {"frequency_cm-1": 628, "symmetry": "A′ (⊥ b)", "relative_intensity": 44, "raman_active": true, "kinetic_energy": "O 58%, Si 34%"}, {"frequency_cm-1": 632, "symmetry": "A″ (∥ b)", "relative_intensity": 1, "raman_active": true, "kinetic_energy": "O 58%, Si 35%"}, {"frequency_cm-1": 656, "symmetry": "A″ (∥ b)", "relative_intensity": 2, "raman_active": true, "kinetic_energy": "O 69%, Si 24%", "motion": "stretches Nb–O"}, {"frequency_cm-1": 658, "symmetry": "A′ (⊥ b)", "relative_intensity": 58, "raman_active": true, "kinetic_energy": "O 69%, Si 21%", "motion": "stretches Nb–O"}, {"frequency_cm-1": 658, "symmetry": "A″ (∥ b)", "relative_intensity": 0, "raman_active": true, "kinetic_energy": "O 58%, Si 37%", "motion": "stretches Si–O symmetrically"}, {"frequency_cm-1": 659, "symmetry": "A′ (⊥ b)", "relative_intensity": 35, "raman_active": true, "kinetic_energy": "O 74%, Si 18%", "motion": "stretches Nb–O"}, {"frequency_cm-1": 665, "symmetry": "A′ (⊥ b)", "relative_intensity": 18, "raman_active": true, "kinetic_energy": "O 52%, Si 44%", "motion": "stretches Si–O symmetrically"}, {"frequency_cm-1": 687, "symmetry": "A″ (∥ b)", "relative_intensity": 1, "raman_active": true, "kinetic_energy": "O 73%, Si 17%", "motion": "stretches Nb–O"}, {"frequency_cm-1": 753, "symmetry": "A″ (∥ b)", "relative_intensity": 37, "raman_active": true, "kinetic_energy": "O 92%", "motion": "stretches Nb–O"}, {"frequency_cm-1": 761, "symmetry": "A′ (⊥ b)", "relative_intensity": 3, "raman_active": true, "kinetic_energy": "O 91%", "motion": "stretches Nb–O"}, {"frequency_cm-1": 842, "symmetry": "A′ (⊥ b)", "relative_intensity": 38, "raman_active": true, "kinetic_energy": "O 86%", "motion": "stretches Si–O"}, {"frequency_cm-1": 843, "symmetry": "A″ (∥ b)", "relative_intensity": 0, "raman_active": true, "kinetic_energy": "O 87%", "motion": "stretches Si–O"}, {"frequency_cm-1": 852, "symmetry": "A′ (⊥ b)", "relative_intensity": 75, "raman_active": true, "kinetic_energy": "O 89%", "motion": "stretches Si–O"}, {"frequency_cm-1": 853, "symmetry": "A″ (∥ b)", "relative_intensity": 1, "raman_active": true, "kinetic_energy": "O 89%", "motion": "stretches Si–O"}, {"frequency_cm-1": 909, "symmetry": "A″ (∥ b)", "relative_intensity": 12, "raman_active": true, "kinetic_energy": "O 71%, Si 28%", "motion": "stretches Si–O"}, {"frequency_cm-1": 911, "symmetry": "A′ (⊥ b)", "relative_intensity": 47, "raman_active": true, "kinetic_energy": "O 69%, Si 30%", "motion": "stretches Si–O"}, {"frequency_cm-1": 916, "symmetry": "A′ (⊥ b)", "relative_intensity": 32, "raman_active": true, "kinetic_energy": "O 74%, Si 26%", "motion": "stretches Si–O"}, {"frequency_cm-1": 920, "symmetry": "A″ (∥ b)", "relative_intensity": 0, "raman_active": true, "kinetic_energy": "O 80%, Si 19%", "motion": "stretches Si–O symmetrically"}, {"frequency_cm-1": 920, "symmetry": "A′ (⊥ b)", "relative_intensity": 14, "raman_active": true, "kinetic_energy": "O 70%, Si 30%", "motion": "stretches Si–O"}, {"frequency_cm-1": 935, "symmetry": "A″ (∥ b)", "relative_intensity": 58, "raman_active": true, "kinetic_energy": "O 62%, Si 37%", "motion": "stretches Si–O antisymmetrically"}, {"frequency_cm-1": 955, "symmetry": "A′ (⊥ b)", "relative_intensity": 6, "raman_active": true, "kinetic_energy": "O 62%, Si 38%", "motion": "stretches Si–O antisymmetrically"}, {"frequency_cm-1": 956, "symmetry": "A″ (∥ b)", "relative_intensity": 24, "raman_active": true, "kinetic_energy": "O 61%, Si 39%", "motion": "stretches Si–O antisymmetrically"}, {"frequency_cm-1": 960, "symmetry": "A′ (⊥ b)", "relative_intensity": 9, "raman_active": true, "kinetic_energy": "O 58%, Si 41%", "motion": "stretches Si–O antisymmetrically"}, {"frequency_cm-1": 961, "symmetry": "A″ (∥ b)", "relative_intensity": 100, "raman_active": true, "kinetic_energy": "O 60%, Si 40%", "motion": "stretches Si–O antisymmetrically"}, {"frequency_cm-1": 970, "symmetry": "A′ (⊥ b)", "relative_intensity": 79, "raman_active": true, "kinetic_energy": "O 60%, Si 40%", "motion": "stretches Si–O antisymmetrically"}, {"frequency_cm-1": 974, "symmetry": "A″ (∥ b)", "relative_intensity": 27, "raman_active": true, "kinetic_energy": "O 58%, Si 42%", "motion": "stretches Si–O antisymmetrically"}, {"frequency_cm-1": 981, "symmetry": "A′ (⊥ b)", "relative_intensity": 61, "raman_active": true, "kinetic_energy": "O 58%, Si 42%", "motion": "stretches Si–O antisymmetrically"}, {"frequency_cm-1": 994, "symmetry": "A″ (∥ b)", "relative_intensity": 1, "raman_active": true, "kinetic_energy": "O 55%, Si 45%", "motion": "stretches Si–O antisymmetrically"}, {"frequency_cm-1": 998, "symmetry": "A′ (⊥ b)", "relative_intensity": 36, "raman_active": true, "kinetic_energy": "O 56%, Si 44%", "motion": "stretches Si–O antisymmetrically"}, {"frequency_cm-1": 1002, "symmetry": "A′ (⊥ b)", "relative_intensity": 3, "raman_active": true, "kinetic_energy": "O 57%, Si 43%", "motion": "stretches Si–O antisymmetrically"}, {"frequency_cm-1": 1019, "symmetry": "A″ (∥ b)", "relative_intensity": 0, "raman_active": true, "kinetic_energy": "O 58%, Si 42%", "motion": "stretches Si–O antisymmetrically"}, {"frequency_cm-1": 1022, "symmetry": "A′ (⊥ b)", "relative_intensity": 25, "raman_active": true, "kinetic_energy": "O 81%, Si 19%", "motion": "stretches Si–O antisymmetrically"}, {"frequency_cm-1": 1024, "symmetry": "A″ (∥ b)", "relative_intensity": 3, "raman_active": true, "kinetic_energy": "O 81%, Si 19%", "motion": "stretches Si–O antisymmetrically"}, {"frequency_cm-1": 1028, "symmetry": "A′ (⊥ b)", "relative_intensity": 4, "raman_active": true, "kinetic_energy": "O 61%, Si 39%", "motion": "stretches Si–O antisymmetrically"}, {"frequency_cm-1": 1033, "symmetry": "A″ (∥ b)", "relative_intensity": 17, "raman_active": true, "kinetic_energy": "O 59%, Si 40%", "motion": "stretches Si–O antisymmetrically"}, {"frequency_cm-1": 1046, "symmetry": "A″ (∥ b)", "relative_intensity": 0, "raman_active": true, "kinetic_energy": "O 87%", "motion": "stretches Si–O antisymmetrically"}, {"frequency_cm-1": 1047, "symmetry": "A′ (⊥ b)", "relative_intensity": 45, "raman_active": true, "kinetic_energy": "O 88%", "motion": "stretches Si–O antisymmetrically"}, {"frequency_cm-1": 1063, "symmetry": "A″ (∥ b)", "relative_intensity": 12, "raman_active": true, "kinetic_energy": "O 57%, Si 42%", "motion": "stretches Si–O antisymmetrically"}]}, "ground_state": {"method": "r²SCAN", "program": "dft", "energy_above_hull_meV_per_atom": 0, "magnetic_order": "none"}, "notes_on_the_results": {"notes": ["The Born charges, as means over directions and each element's atoms, are 2.43 for Ca, 5.25 for Nb, 3.07 for Si, −1.95 for O and −1.29 for F. A line's dipole needn't follow from the mean Born charges, since their principal values run from 2.00 to 2.87 for Ca and from −3.43 to −1.10 for O."]}, "run_times": {"this_property": ["r²SCAN DFPT Γ-point phonons, permittivity and Born charges with their ground state (60 atoms, 20 k-points, further k-points of its own for the field's response): 9.6 min on 16 vCPUs (AMD EPYC)."]}}